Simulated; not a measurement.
{"formula": "Y2WCrC3", "space_group": "Cm", "property": "electric field gradients and quadrupole couplings", "method": {"name": "r²SCAN", "program": "dft", "known_error": "In our tests on 74 crystals, none a known magnet or with a U, 83 quadrupole couplings lay typically 10% from the measured ones, but small ones can be far off, and in four salts with nearly degenerate d orbitals Fe's Mössbauer splittings were mostly 1.6 to 3 times too large."}, "notes": ["The gradients are for atoms at rest. Vzz is the tensor's principal value of largest size. A coupling is the size of eQVzz/h, for the isotope's tabulated quadrupole moment Q (Stone, IAEA, INDC(NDS)-0833, 2021). A site's number counts its element's sites in the structure's order.", "Spin–orbit coupling is left out, which can move the gradients at and beside W. In our tests it moved some heavy elements' by next to nothing, and Bi's in Bi₂Se₃ by over half.", "We haven't compared a gradient at W with measurement, so the known error doesn't cover it.", "The gradients are those of the magnetic state, whose order, uneven filling of the orbitals or slight distortion can give a site a gradient or an asymmetry that the structure's symmetry forbids. Where it makes a site's atoms differ, the largest is given. An NQR line leaves out the hyperfine field of that order, which would split it.", "The remaining notes are on the crystal's structure and ground state.", "r²SCAN puts the magnetic metals Cr, Fe and Co too low in energy beside many of their compounds, so one that has been made can seem unstable, most of all where that element is among its competing phases.", "r²SCAN can give a metal moments that are too large, or that the real one lacks, and can choose the wrong order."], "caution": "Some of these results are doubtful; see the notes after them.", "values": {"sites": {"Y1": {"Vzz_1e21_V_per_m2": -8.93, "asymmetry": 0.51}, "Y2": {"Vzz_1e21_V_per_m2": -6.95, "asymmetry": 0.43}, "W": {"Vzz_1e21_V_per_m2": -13.1, "asymmetry": 0.21}, "Cr": {"Vzz_1e21_V_per_m2": -1.47, "asymmetry": 0.45, "Vzz_axis": "at 34° to its shortest bond (to C)", "isotope": "53Cr", "quadrupole_coupling_size_MHz": 5.32, "highest_NQR_line_MHz": 2.75}, "C1": {"Vzz_1e21_V_per_m2": 1.24, "asymmetry": 0.3}, "C2": {"Vzz_1e21_V_per_m2": -1.92, "asymmetry": 0.63}, "C3": {"Vzz_1e21_V_per_m2": 1.27, "asymmetry": 0.84}}}, "structure": {"cell": {"a": 10.912, "b": 3.397, "c": 5.625, "beta": 106.48}, "sites": [["Y", "2a", 0, 0, 0], ["Y", "2a", 0.2162, 0, 0.64], ["W", "2a", 0.4524, 0, 0.4389], ["Cr", "2a", 0.7608, 0, 0.2056], ["C", "2a", 0.3191, 0, 0.0892], ["C", "2a", 0.6092, 0, 0.3172], ["C", "2a", 0.8792, 0, 0.5588]], "relaxed_in": "r²SCAN", "starting_structure": "a calculated one from the Open Quantum Materials Database"}, "ground_state": {"method": "r²SCAN", "program": "dft", "energy_above_hull_meV_per_atom": 40, "magnetic_order": "ferromagnetic"}, "notes_on_the_results": {"notes": ["By Löwdin's projections, Cr's d orbitals hold 5.02 electrons, and dxy + dx²−y² − (dxz + dyz)/2 − dz² is −0.01, with z along the axis of Vzz. These counts move charge from anions to cations, so they compare only between sites with like neighbours, and to about 0.03 electron. A positive imbalance makes Vzz more positive, but uneven p orbitals, which aren't counted, often outweigh it.", "At Y1, Y2, W, C1, C2 and C3, a coarser mesh of k-points may change the gradient by up to a quarter, or by 0.04 × 10²¹ V/m² where it is small.", "Where the asymmetry is near 1, Vzz's sign and axis say little."]}, "run_times": {"this_property": ["r²SCAN single point with electric field gradients, 2 runs (7 atoms, spin-polarised): 3.1 min (1,920 k-points) and 8.8 min (4,500 k-points) on 16 vCPUs (Intel Xeon).", "r²SCAN single point (7 atoms, 1,024 k-points, spin-polarised): 2.3 min on 16 vCPUs (Intel Xeon).", "Together these used 3.8 vCPU-hours."]}}